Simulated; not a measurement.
{"formula": "Sr2Rh3ZnGa4", "space_group": "P-4m2", "property": "electric field gradients and quadrupole couplings", "method": {"name": "r²SCAN", "program": "dft", "known_error": "In our tests on 74 crystals, 83 quadrupole couplings of various elements lay typically 10% from the measured ones, and within 25% four times in five, though small ones can be far off."}, "caution": "Some of these results are doubtful; see the notes after them.", "values": {"sites": null}, "structure": {"cell": {"a": 4.328, "c": 10.288}, "sites": [["Sr", "2g", 0, 0.5, 0.2488], ["Rh", "1a", 0, 0, 0], ["Rh", "2g", 0, 0.5, 0.6237], ["Zn", "1b", 0.5, 0.5, 0], ["Ga", "1c", 0.5, 0.5, 0.5], ["Ga", "1d", 0, 0, 0.5], ["Ga", "2g", 0, 0.5, 0.8706]], "relaxed_in": "r²SCAN", "starting_structure": "a calculated one from the Alexandria database"}, "ground_state": {"method": "r²SCAN", "program": "dft", "energy_above_hull_meV_per_atom": 82, "magnetic_order": "none"}, "notes_on_the_results": {"notes": ["The gradients are for atoms at rest. Vzz is the tensor's principal value of largest size, in 10²¹ V/m², and η its asymmetry. C_Q is the size of eQVzz/h, for ⁶⁹Ga, which has spin 3/2 and Q = +171 mb (Stone, IAEA, INDC(NDS)-0833, 2021). A site's number counts its element's sites in the structure's order. None is given as a value, since a gradient at Ga didn't settle.", "At Ga1, Vzz = +0.22 along c and η = 0, so ⁶⁹Ga has C_Q = 0.920 MHz and its NQR line at 0.460 MHz.", "The gradient at Ga2 didn't settle, since its Vzz of about −0.05 changes by 0.05 on a coarser mesh of k-points.", "At Ga3, Vzz = +3.32 at right angles to c and η = 0.43, so ⁶⁹Ga has C_Q = 13.7 MHz and its NQR line at 7.06 MHz.", "By Löwdin's projections, Ga1's p orbital along the axis of Vzz holds 0.70 electrons, and the two across it 0.65 each on average; Ga3's p orbital along the axis of Vzz holds 0.89 electrons, and the two across it 0.79 each on average. These counts move charge from anions to cations, so they compare only between sites with like neighbours, and to about 0.03 electron. In our tests an imbalance of under 0.2 electron followed the gradient poorly.", "Vzz at other sites: Sr +2.20, Rh1 +1.67, Rh2 −3.99, Zn +3.42.", "At another element's site that isn't called unsure, a coarser mesh of k-points may change the gradient by up to a quarter, or by 0.04 × 10²¹ V/m² where it is small."]}, "run_times": {"this_property": ["r²SCAN single point with electric field gradients (10 atoms, 2,048 k-points): 48 s on 16 vCPUs (Intel Xeon).", "r²SCAN single point with electric field gradients (10 atoms, 968 k-points): 90 s on 4 vCPUs (Intel Xeon).", "r²SCAN single point (10 atoms, 486 k-points): 1.7 min on 4 vCPUs (Intel Xeon).", "Together these used 26 vCPU-minutes."]}}